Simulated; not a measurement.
{"film": "amorphous silicon oxycarbide with 9% C and no H", "guest": "Ba", "method": "Plane-wave PAW DFT in our DFT code, at Γ, in fixed periodic cells with one added atom of the guest. Many starts were proposed by a learned potential, and r²SCAN found every structure here, with a cutoff of 330 eV, coarse grids and a held total spin. Energies are single points at those structures, with a free spin and the program's search for lower electronic states, in r²SCAN, r²SCAN+rVV10 and PBEsol at 570 eV, and in HSE06 and DD-PBE0 at 510 eV. (The cutoffs are smooth, and the program's warnings quote their upper ends, 10% higher.) Another method may prefer another site, spin or path than r²SCAN's. DD-PBE0 is PBE0 with 1/ε∞ of exact exchange, here 0.39. A full shell with a wide gap was tested for a magnetic state only in r²SCAN. There is no spin–orbit coupling, and no thermal or zero-point term. A cell's highest filled and lowest empty Kohn–Sham levels are given where they lie at the guest, shifted for its images, which can put them outside the gap.", "cells": "The film is modelled by 5 periodic cells, with no surface, which were chosen from 12 for a low energy and a wide gap. Each was built from chosen groups, with no dangling bond, by Wooten, Winer and Weaire's bond switching on our own rough springs, at a chosen 2.3 g/cm³, so its chemistry is assumed, and a deposited film has more defects. The learned potential PET-MAD-S 1.6 then relaxed each, with or without a brief anneal, and kept whichever of 50 or more local disturbances lowered it, and r²SCAN+rVV10 relaxed it to zero stress. This record uses 3 of them.", "check_against_measurements": "We found no measured energy of solution or charge level to check these against. Ten ions' bonds in silica, two silicate glasses and As₂Se₃ were a mean of 3.7% from those in X-ray absorption, and mostly too long, which missed our mark of 3%. The measured ions have compensating charges nearby, which these lack, and six are in a glass of another composition.", "known_errors": "Cells scatter by a median 0.14 eV, and in 10 trials another seed's first search moved the stablest energy by a mean of 0.15 eV (each about 6% of a typical one), and at worst by 0.65 eV. In cells four times as large, 9 energies at charge +1 moved by a mean of 0.02 eV (about 1%), 16 at +2 by 0.10 eV (2%), and 10 at higher charges by 0.25 eV (5%), and at worst by 0.53 eV. About a tenth of charged sites have a potential that is centred away from the guest, and can be further off. VASP's r²SCAN, at the same structures, differed from 21 energies of solution by a mean of 0.04 eV (1.5%). A search twice as hard found a site over 0.1 eV lower for 16 of 81 charges, and ended that much higher for 3. Real films have rarer and deeper sites, and other defects, than a few small cells do, and their density may differ.", "film_alone": {"atoms_in_a_cell": {"Si": 42, "C": 10, "O": 64}, "density_g_per_cm3": 2.38, "r²SCAN_permittivity_at_Γ_as_a_median_of_three_cells": {"static": 4.67, "optical": 2.57}, "gap_at_Γ_eV": {"r²SCAN": 5.34, "r²SCAN+rVV10": 5.29, "PBEsol": 4.69, "HSE06": 6.15, "DD-PBE0": 8.11}}, "definitions": "An energy of solution is that of moving one atom from its own crystal (bcc Ba, relaxed in each semilocal method on a dense mesh), or from the vacuum, to the lowest site found in a cell. Any electrons go to or from the middle of that method's gap. A real contact sets another Fermi level, and each eV higher adds the charge × 1 eV, so a negative energy needn't mean that the metal dissolves. A charge is the whole cell's, and needn't be the guest's oxidation state. Its images are corrected by Kumagai and Oba's scheme. Charges from 0 to +2 were tried. A learned potential relaxed over 100 starts in a cell, in its voids and its bonds, and at each charge r²SCAN relaxed the lowest few and some others. The guest replaces no atom, so a slow reaction with the film could end lower. A charge has values only if r²SCAN leaves no loose electron, hole or spin in the film in at least half of the cells, though the film's own bonds may take up or give a pair of electrons. A level under 0 or over the gap lies in a band. Two of the film's atoms count as bonded up to 0.33 Å over their covalent radii's sum, unless both are Si, Ge, B or P and they share two or more N, O or C neighbours. A bond is listed as broken or made only if their distance also changes by over 0.5 Å, and a metal's contacts with metals, Si or Ge aren't listed.", "stablest_charge_at_mid-gap": {"r²SCAN": "+2", "r²SCAN+rVV10": "+2", "PBEsol": "+2", "HSE06": "+2", "DD-PBE0": "+2"}, "its_mean_energy_of_solution_eV": {"from_its_crystal": {"r²SCAN": -2.86, "r²SCAN+rVV10": -3.13, "PBEsol": -2.7}, "from_the_free_atom": {"r²SCAN": -4.87, "r²SCAN+rVV10": -5.32, "PBEsol": -4.82, "HSE06": -4.69, "DD-PBE0": -4.99}}, "references'_moments_μB": {"an_atom_of_its_crystal": {"r²SCAN": 0.0, "r²SCAN+rVV10": 0.1, "PBEsol": 0.0}}, "mean_charge_levels_over_the_valence_edge_eV": {"r²SCAN": {"+2/0": 3.06}, "r²SCAN+rVV10": {"+2/0": 3.07}, "PBEsol": {"+2/0": 2.84}, "HSE06": {"+2/0": 3.63}, "DD-PBE0": {"+2/0": 4.77}}, "methods_agree_on": {"the_stablest_charge": true, "the_sign_from_its_crystal": true, "the_sign_from_the_free_atom": true}, "by_charge": {"0": {"mean_from_its_crystal_eV": {"r²SCAN": -2.08, "r²SCAN+rVV10": -2.27, "PBEsol": -1.72}, "mean_from_the_free_atom_eV": {"r²SCAN": -4.09, "r²SCAN+rVV10": -4.46, "PBEsol": -3.84, "HSE06": -3.57, "DD-PBE0": -3.56}, "r²SCAN_lowest_sites": {"cell 1": {"from_its_crystal_eV": -1.81, "film's_bonds_changed": {"broken": {"Si–O": 1}}, "neighbours_Å": "O 2.31, O 2.85, Si 3.34", "guest's_Bader_charge_e": 1.61, "cell's_moment_μB": 0, "highest_filled_level": {"over_the_film's_valence_edge_eV": 2.29, "share_on_the_guest": 0.1}, "atoms_within_3.6_Å_of_the_guest_xyz": "O 0.87 1.54 1.49; O -1.67 2.13 -0.89; Si -1.92 0.41 2.71; O -1.58 0.51 -2.98; Si 1.56 1.23 2.88; Si -2.54 1.43 -2.09"}, "cell 2": {"from_its_crystal_eV": -1.72, "film's_bonds_changed": {"broken": {"Si–C": 1, "Si–O": 1}, "made": {"Si–O": 1}}, "neighbours_Å": "O 2.29, O 2.92, O 3.02, O 3.11, Si 3.53", "guest's_Bader_charge_e": 1.66, "cell's_moment_μB": 0, "atoms_within_3.6_Å_of_the_guest_xyz": "O 2.17 0.59 -0.42; O 1.52 -0.32 2.47; O -0.51 1.30 2.67; O -0.67 -2.90 -0.91; Si -0.28 1.60 -3.14; Si 0.30 0.13 3.52; O 1.12 -2.02 -2.68"}, "cell 3": {"from_its_crystal_eV": -2.7, "film's_bonds_changed": {"broken": {"Si–C": 2}}, "neighbours_Å": "C 2.76, O 2.77, O 2.79, O 2.79, O 2.93, O 3.02, O 3.04, C 3.23", "guest's_Bader_charge_e": 1.61, "cell's_moment_μB": 0, "highest_filled_level": {"over_the_film's_valence_edge_eV": 1.66, "share_on_the_guest": 0.03}, "atoms_within_3.6_Å_of_the_guest_xyz": "C -0.53 2.18 1.61; O 1.16 -2.47 0.44; O 0.98 -0.78 2.49; O -1.98 1.79 -0.81; O -2.27 -0.69 -1.71; O -1.37 -2.06 1.73; O 2.02 2.25 0.31; Si -3.05 0.50 -0.70; C -3.08 -0.05 0.99; Si 1.51 -2.25 2.02; Si -1.82 2.82 0.53; Si 1.08 2.93 1.53"}}}, "+2": {"mean_from_its_crystal_eV": {"r²SCAN": -2.86, "r²SCAN+rVV10": -3.13, "PBEsol": -2.7}, "mean_from_the_free_atom_eV": {"r²SCAN": -4.87, "r²SCAN+rVV10": -5.32, "PBEsol": -4.82, "HSE06": -4.69, "DD-PBE0": -4.99}, "r²SCAN_lowest_sites": {"cell 1": {"from_its_crystal_eV": -2.89, "charge_correction_in_that_eV": 1.6, "film's_bonds_changed": "none", "neighbours_Å": "O 2.68, O 2.72, O 2.82, O 2.97, O 2.97, O 3.06, O 3.08, O 3.16", "guest's_Bader_charge_e": 1.75, "cell's_moment_μB": 0, "atoms_within_3.6_Å_of_the_guest_xyz": "O 2.39 -1.21 0.08; O 1.21 1.16 -2.15; O -1.74 -1.89 -1.16; O 0.05 2.86 -0.79; O -2.45 0.49 -1.62; O 0.01 2.47 1.81; O -2.92 -0.72 0.64; O 2.87 1.28 0.36; Si -3.03 -0.91 -0.98; Si -0.69 3.30 0.58; O -2.14 2.66 0.54; Si 3.51 -0.17 0.66"}, "cell 2": {"from_its_crystal_eV": -2.22, "charge_correction_in_that_eV": 1.62, "film's_bonds_changed": {"made": {"Si–O": 1}}, "neighbours_Å": "O 2.62, O 2.80, O 2.85, O 3.00, O 3.18, O 3.25, O 3.28", "guest's_Bader_charge_e": 1.78, "cell's_moment_μB": 0, "atoms_within_3.6_Å_of_the_guest_xyz": "O 1.96 0.79 1.55; O -2.05 -1.26 1.41; O -0.21 1.50 2.42; O 0.03 -2.68 1.34; O 2.34 -0.31 -2.13; O 2.67 1.69 -0.77; O 2.50 -2.07 0.52; Si 3.27 1.25 0.67"}, "cell 3": {"from_its_crystal_eV": -3.47, "charge_correction_in_that_eV": 1.5, "film's_bonds_changed": "none", "neighbours_Å": "O 2.87, O 2.93, O 2.93, O 2.93, O 2.96, O 2.96, O 3.06, O 3.25, O 3.30, O 3.32", "guest's_Bader_charge_e": 1.77, "cell's_moment_μB": 0, "atoms_within_3.6_Å_of_the_guest_xyz": "O -2.38 -0.30 -1.57; O 2.10 -0.57 -1.95; O -0.45 1.54 -2.45; O 1.67 1.95 -1.41; O -1.12 -0.39 2.71; O 1.74 2.12 1.12; O -0.24 -1.28 -2.76; O -2.23 2.24 0.74; O 1.27 0.41 3.02; O 0.90 -1.98 2.52; Si 0.30 -0.80 3.47"}}}}, "charges_with_no_value": {"+1": "In r²SCAN much of the spin lies in the film, away from the guest, in most or all of the cells."}, "run_times": ["the guest's starting places, by geometry alone, 3 runs: 9 to 13 s each on 4 vCPUs (AMD EPYC 9755).", "relaxations with a learned potential, and not DFT, 18 runs (117 atoms): 4 to 30 s each on one shared H100.", "relaxations at each charge, in r²SCAN at the searches' cutoff, in our DFT code, 3 runs (117 atoms): 50 to 73 s each on one H100.", "single points in r²SCAN, then r²SCAN+rVV10, then PBEsol, with the search for lower states, in our DFT code, 9 runs (116 to 117 atoms): 46 to 160 s each on 8 vCPUs (AMD EPYC, AMD EPYC 9755).", "single points in HSE06, then DD-PBE0, with the search for lower states, in our DFT code, 3 runs (116 atoms): 15 to 24 s each on one H200.", "single points in HSE06, then DD-PBE0, with the search for lower states, in our DFT code, 6 runs (117 atoms): 15 to 22 s each on one H100.", "relaxations of the film with the guest taken out, in r²SCAN at the searches' cutoff, in our DFT code, 3 runs (116 atoms): 108 to 161 s each on 4 vCPUs (AMD EPYC 9755).", "single points in r²SCAN, with the search for lower states, in our DFT code, 2 runs (116 atoms): 154 to 175 s each on 8 vCPUs (AMD EPYC 9755).", "the free atom in r²SCAN, in our DFT code (1 atoms): 441 s on 8 vCPUs (AMD EPYC).", "the free atom in r²SCAN+rVV10, in our DFT code (1 atoms): 303 s on 8 vCPUs (AMD EPYC).", "the free atom in PBEsol, in our DFT code (1 atoms): 15 s on 8 vCPUs (AMD EPYC).", "the free atom in HSE06, in our DFT code (1 atoms): 33 s on 8 vCPUs (AMD EPYC).", "the free atom in DD-PBE0, in our DFT code (1 atoms): 75 s on 8 vCPUs (AMD EPYC 9755).", "the guest's own crystal, relaxed in r²SCAN, in our DFT code (1 atoms): 53 s on 8 vCPUs (AMD EPYC).", "the guest's own crystal, relaxed in r²SCAN+rVV10, in our DFT code (1 atoms): 241 s on 8 vCPUs (AMD EPYC).", "the guest's own crystal, relaxed in PBEsol, in our DFT code (1 atoms): 17 s on 8 vCPUs (AMD EPYC)."]}